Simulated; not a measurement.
{"formula": "MnNiSb2", "space_group": "P-3m1", "property": "altermagnetism and spin splitting", "method": {"name": "r²SCAN", "program": "dft", "known_error": "Its classing of a given order agreed with a second analysis for all 137 antiferromagnets in our tests, so it is as sure as the calculated order and structure."}, "notes": ["The values leave out spin–orbit coupling.", "The remaining notes are on the crystal's structure and ground state.", "r²SCAN can give a metal moments that are too large, or that the real one lacks, and can choose the wrong order."], "structure": {"cell": {"a": 4.053, "c": 5.421}, "sites": [["Mn", "1a", 0, 0, 0], ["Ni", "1b", 0, 0, 0.5], ["Sb", "2d", "1/3", "2/3", 0.2776]], "relaxed_in": "r²SCAN", "starting_structure": "a calculated one from the Materials Project"}, "values": {"is_altermagnet": false, "largest_spin_moment_within_a_sphere_μB": 3.85}, "ground_state": {"method": "r²SCAN", "program": "dft", "energy_above_hull_meV_per_atom": 74, "magnetic_order": "antiferromagnetic"}, "notes_on_the_results": {"notes": ["In the calculated order, spins are parallel out to 4.05 Å, and opposed in all of the Mn–Mn pairs at 5.42 Å and in all at 6.77 Å. The real crystal's pattern can be another.", "It isn't an altermagnet, since a translation takes one spin's atoms to the other's, which makes the two spins' bands the same at every k-point. None of the orders that were searched is one."]}}